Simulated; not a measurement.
{"formula": "Ba2Si5N8", "space_group": "Pmn2_1", "property": "band gap under pressure", "method": {"name": "r²SCAN, from cells of slightly less and more volume with the shape and atoms relaxed, at 0 K", "program": "dft", "known_error": "In our tests of r²SCAN on nine mostly stiff crystals without moments, the gap's dE/d ln V was on average 1.0 eV from the measured one and its dE/dP 7 meV per GPa, though a soft crystal's error per GPa can be many times that."}, "notes": ["The remaining notes are on the crystal's structure and ground state.", "The gap in r²SCAN is typically 20 to 30% too narrow, by our tests."], "caution": "Some of these results are doubtful; see the notes after them.", "structure": {"cell": {"a": 5.784, "b": 6.968, "c": 9.387}, "sites": [["Ba", "2a", 0, 0.1201, 0], ["Ba", "2a", 0, 0.1442, 0.3676], ["Si", "2a", 0, 0.5804, 0.9072], ["Si", "2a", 0, 0.6001, 0.4712], ["Si", "2a", 0, 0.9475, 0.6903], ["Si", "4b", 0.2493, 0.6639, 0.1887], ["N", "2a", 0, 0.4235, 0.6031], ["N", "2a", 0, 0.5818, 0.0973], ["N", "2a", 0, 0.8014, 0.8386], ["N", "2a", 0, 0.8242, 0.5327], ["N", "4b", 0.2383, 0.0947, 0.6982], ["N", "4b", 0.2469, 0.554, 0.3611]], "relaxed_in": "r²SCAN", "starting_structure": "a calculated one from the Materials Project"}, "values": {"gap_slope_with_pressure_meV_per_GPa": -1.0, "gap_slope_with_log_volume_eV": 0.18, "least_direct_gap_slope_with_log_volume_eV": 0.18, "hydrostatic_bulk_modulus_GPa": 174}, "ground_state": {"method": "r²SCAN", "program": "dft", "energy_above_hull_meV_per_atom": 0, "band_gap_eV": 3.34, "magnetic_order": "none"}, "notes_on_the_results": {"notes": ["With 2% less and more volume (steps of 0.02 in ln V), and the shape and atoms relaxed, the pressure changes by +3.61 and −3.34 GPa, which is a bulk modulus of 174 GPa. Each 1% of volume changes a by 0.34%, b by 0.33% and c by 0.33%.", "The r²SCAN gap changes by −4 meV when squeezed and by +3 meV when stretched, so dE/d ln V is 0.18 eV and dE/dP is −1.0 meV per GPa.", "The gap stays direct, so the least direct gap has nearly the same slope.", "A slope of under 1 eV in the volume is within the method's error, so even its sign is unsure."]}, "run_times": {"this_property": ["r²SCAN relaxation in a fixed cell, 6 runs (30 atoms, 96 k-points): from 24 s (3 steps) to 39 s (5 steps) on 16 vCPUs (AMD EPYC), summing to 3.0 min.", "r²SCAN single point with band energies, 3 runs (30 atoms, 24 k-points): from 13 s (bands at 28 k-points) to 16 s (bands at 47 k-points) on 16 vCPUs (AMD EPYC), summing to 43 s.", "Together these used 60 vCPU-minutes."]}}